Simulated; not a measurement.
{"formula": "OsS2", "space_group": "Pa-3", "property": "the band gap in LAK, TASK, mTASK or HLE17, semilocal stand-ins for a hybrid", "method": {"name": "a meta-GGA made for gaps, starting from the crystal as relaxed in r²SCAN", "program": "VASP 6.6.1", "settings": {"functional": "LAK"}, "run_in": "LAK", "in_general": "Each meta-GGA is self-consistent on the ground state's structure and magnetic order, without spin–orbit coupling. In our tests against measured gaps, mean errors for s–p semiconductors and wide-gap insulators were: TASK +0.1 and −0.5 eV, mTASK +0.4 and +0.5, LAK −0.2 and −2.4, HLE17 −0.3 and −1.7, and r²SCAN −0.6 and −2.5. All were low for oxides with empty d shells, and TASK averaged −0.7 in oxides and fluorides. VASP gives the levels, and our own scripts find the band edges. Any check in GPAW calls Libxc through a wrapper of our own for LAK and HLE17, and makes some of its PAW files afresh."}, "structure": {"cell": {"a": 5.638}, "sites": [["Os", "4a", 0, 0, 0], ["S", "8c", 0.385, 0.385, 0.385]], "relaxed_in": "r²SCAN", "starting_structure": "a measured one from the Crystallography Open Database"}, "values": {"band_gap_in_LAK_in_eV": 0.26, "excess_of_the_least_direct_gap_over_the_band_gap_in_LAK_in_eV": 0.28}, "notes_on_the_results": {"notes": ["Band gap in LAK, by VASP, on the structure that r²SCAN gave: 0.26 eV, indirect, from a point near k = (0.45, 0, 0) to Γ. The least direct gap is 0.54 eV, at Γ. Here k is in the reciprocal axes of the conventional cell.", "Band gap in r²SCAN itself, by our DFT code in the ground state: 0.15 eV, indirect, from a point near k = (0.45, 0, 0) to Γ."]}, "run_times": {"this_calculation": ["VASP, LAK ground state and band-edge search (12 atoms, 5×5×5 k-mesh): 3.2 min on 16 vCPUs (Intel Xeon)."]}}